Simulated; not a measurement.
{"material": "amorphous Hf₀.₆Be₀.₄O₁.₆ on 4H-SiC", "family": "amorphous insulators on GaN and silicon carbide", "design": {"channel": "4H-SiC", "host": "Hf", "guest": "Be", "share": 0.4, "nitrogen": 0}, "what": "one periodic stack of amorphous Hf₀.₆Be₀.₄O₁.₆ and 4H-SiC(0001), with two interfaces", "formula": "Be16Hf24C120H24O76Si120", "method": "Quenched from the melt with the learned potential PET-MAD, and partly relaxed in r²SCAN with the channel's inner planes held. The barriers use this stack's line-up, HSE06 edges for the channel, and dielectric-dependent PBE0 edges for the vibrating glass. The channel is two mirrored halves, whose backs are capped with hydrogen and face each other across a gap.", "check_against_measurements": {"summary": "Barriers for holes were compared with 18 photoemission values from three groups, mostly of simple oxides on GaN. A change of insulator within one group's values was 0.63 eV off, against 1.03 eV for predicting no change, but among the metal oxides alone it was hardly better than predicting no change. Barriers for electrons failed the same check (1.6 eV off, no better than no change), and oxynitrides, the interface's own dipole and the other properties are unchecked.", "properties": {"barrier for holes": {"bar": "missed, with an error in a change of 0.63 eV, where 0.5 was allowed and predicting no change gives 1.03", "least_change_taken_as_resolved": "0.65 eV"}}, "failed": {"barrier for electrons": "an error in a change of 1.63 eV, against a bar of 0.50 and 1.60 for predicting no change"}}, "known_limit": "Against 12 measured cases on GaN and SiC, ten of this method's conduction edges were within about 0.8 eV, as often high as low. MgO's was about 3 eV too low, and that of an oxide of Al and Ti 1.5 eV too high. So a change in the barrier for electrons between insulators was no better than predicting none.", "caveats": ["By our own rule, a cell is partly crystallised if its cations' strongest Bragg peak is over half a perfect crystal's. Glassy ones have 0.15 to 0.4 of it, and some lie between.", "The hybrid's gaps of these glasses can miss those of real films by about 2 eV either way. Silica's is 9.9 eV against a measured 8.9 (Afanas'ev and Stesmans, 2000), and MgO's barriers on GaN are 2.3 eV for holes and 0.1 for electrons, against a measured 1.2 and 2.8 (Supardan and colleagues, 2019)."], "against_photoemission": "This very pair wasn't compared. In the check's HfO₂ on 4H-SiC, the insulator's conduction edge over the channel's valence edge is 0.23 eV above one group's measured value, and the barrier for holes is 0.57 eV above one group's measured value. This design may miss by another amount.", "quench_ps": 14.1, "partly_crystallised": false, "strongest_bragg_peak_of_the_cations": 0.227, "barriers_ev": {"electrons": 0.902, "holes": 2.283}, "r2scan_gap_at_one_k_point_ev": 3.13, "largest_force_left_ev_angstrom": 0.114, "structure_from_learned_potential": {"lattice_angstrom": [[9.228, 5.328, 0.0], [-9.228, 5.328, 0.0], [0.0, 0.0, 43.125]], "sites_fractional": [["Si", 0.9981, 0.5007, 0.6349], ["Si", 0.1646, 0.8364, 0.6353], ["Si", 0.0003, 0.0005, 0.6365], ["Si", 0.1615, 0.3311, 0.6362], ["Si", 0.3313, 0.6676, 0.6353], ["Si", 0.3345, 0.1751, 0.6375], ["Si", 0.5003, 0.5, 0.6338], ["Si", 0.663, 0.8355, 0.6357], ["Si", 0.4914, 0.9966, 0.6361], ["Si", 0.6652, 0.3277, 0.6381], ["Si", 0.8319, 0.6697, 0.6363], ["Si", 0.8347, 0.1667, 0.6355], ["C", 0.166, 0.6694, 0.621], ["C", 0.3308, 0.0037, 0.6217], ["C", 0.1644, 0.1672, 0.6217], ["C", 0.3297, 0.4986, 0.6215], ["C", 0.4964, 0.8336, 0.6209], ["C", 0.5032, 0.3345, 0.6212], ["C", 0.6665, 0.67, 0.6209], ["C", 0.8333, 0.9995, 0.6217], ["C", 0.664, 0.1622, 0.6222], ["C", 0.8293, 0.4995, 0.6226], ["C", 0.9984, 0.8346, 0.621], ["C", 0.9978, 0.3333, 0.6205], ["Si", 0.1667, 0.6674, 0.5771], ["Si", 0.333, 0.001, 0.5775], ["Si", 0.1662, 0.1667, 0.5776], ["Si", 0.3321, 0.4994, 0.5773], ["Si", 0.4993, 0.8335, 0.5771], ["Si", 0.501, 0.3332, 0.5775], ["Si", 0.6671, 0.6675, 0.5771], ["Si", 0.8335, 0.9998, 0.5774], ["Si", 0.666, 0.1658, 0.5777], ["Si", 0.8318, 0.4996, 0.5779], ["Si", 0.9997, 0.8337, 0.5772], ["Si", 0.9996, 0.333, 0.577], ["C", 0.1667, 0.5, 0.5626], ["C", 0.3333, 0.8333, 0.5626], ["C", 0.1667, 1.0, 0.5626], ["C", 0.3333, 0.3333, 0.5626], ["C", 0.5, 0.6667, 0.5626], ["C", 0.5, 0.1667, 0.5626], ["C", 0.6667, 0.5, 0.5626], ["C", 0.8333, 0.8333, 0.5626], ["C", 0.6667, 1.0, 0.5626], ["C", 0.8333, 0.3333, 0.5626], ["C", 0.0, 0.6667, 0.5626], ["C", 0.0, 0.1667, 0.5626], ["Si", 0.1667, 0.5, 0.5187], ["Si", 0.3333, 0.8333, 0.5187], ["Si", 0.1667, 1.0, 0.5187], ["Si", 0.3333, 0.3333, 0.5187], ["Si", 0.5, 0.6667, 0.5187], ["Si", 0.5, 0.1667, 0.5187], ["Si", 0.6667, 0.5, 0.5187], ["Si", 0.8333, 0.8333, 0.5187], ["Si", 0.6667, 1.0, 0.5187], ["Si", 0.8333, 0.3333, 0.5187], ["Si", 0.0, 0.6667, 0.5187], ["Si", 0.0, 0.1667, 0.5187], ["C", 0.1667, 0.6667, 0.5041], ["C", 0.3333, 0.0, 0.5041], ["C", 0.1667, 0.1667, 0.5041], ["C", 0.3333, 0.5, 0.5041], ["C", 0.5, 0.8333, 0.5041], ["C", 0.5, 0.3333, 0.5041], ["C", 0.6667, 0.6667, 0.5041], ["C", 0.8333, 0.0, 0.5041], ["C", 0.6667, 0.1667, 0.5041], ["C", 0.8333, 0.5, 0.5041], ["C", 0.0, 0.8333, 0.5041], ["C", 0.0, 0.3333, 0.5041], ["Si", 0.1667, 0.6667, 0.4603], ["Si", 0.3333, 0.0, 0.4603], ["Si", 0.1667, 0.1667, 0.4603], ["Si", 0.3333, 0.5, 0.4603], ["Si", 0.5, 0.8333, 0.4603], ["Si", 0.5, 0.3333, 0.4603], ["Si", 0.6667, 0.6667, 0.4603], ["Si", 0.8333, 0.0, 0.4603], ["Si", 0.6667, 0.1667, 0.4603], ["Si", 0.8333, 0.5, 0.4603], ["Si", 0.0, 0.8333, 0.4603], ["Si", 0.0, 0.3333, 0.4603], ["C", 1.0, 0.5, 0.4458], ["C", 0.1667, 0.8333, 0.4458], ["C", 0.0, 0.0, 0.4458], ["C", 0.1667, 0.3333, 0.4458], ["C", 0.3333, 0.6667, 0.4458], ["C", 0.3333, 0.1667, 0.4458], ["C", 0.5, 0.5, 0.4458], ["C", 0.6667, 0.8333, 0.4458], ["C", 0.5, 1.0, 0.4458], ["C", 0.6667, 0.3333, 0.4458], ["C", 0.8333, 0.6667, 0.4458], ["C", 0.8333, 0.1667, 0.4458], ["Si", 1.0, 0.5, 0.4019], ["Si", 0.1667, 0.8333, 0.4019], ["Si", 0.0, 0.0, 0.4019], ["Si", 0.1667, 0.3333, 0.4019], ["Si", 0.3333, 0.6667, 0.4019], ["Si", 0.3333, 0.1667, 0.4019], ["Si", 0.5, 0.5, 0.4019], ["Si", 0.6667, 0.8333, 0.4019], ["Si", 0.5, 1.0, 0.4019], ["Si", 0.6667, 0.3333, 0.4019], ["Si", 0.8333, 0.6667, 0.4019], ["Si", 0.8333, 0.1667, 0.4019], ["C", 0.1667, 0.6667, 0.3873], ["C", 0.3333, 0.0, 0.3873], ["C", 0.1667, 0.1667, 0.3873], ["C", 0.3333, 0.5, 0.3873], ["C", 0.5, 0.8333, 0.3873], ["C", 0.5, 0.3333, 0.3873], ["C", 0.6667, 0.6667, 0.3873], ["C", 0.8333, 0.0, 0.3873], ["C", 0.6667, 0.1667, 0.3873], ["C", 0.8333, 0.5, 0.3873], ["C", 0.0, 0.8333, 0.3873], ["C", 0.0, 0.3333, 0.3873], ["H", 0.1667, 0.6667, 0.3625], ["H", 0.3333, 0.0, 0.3625], ["H", 0.1667, 0.1667, 0.3625], ["H", 0.3333, 0.5, 0.3625], ["H", 0.5, 0.8333, 0.3625], ["H", 0.5, 0.3333, 0.3625], ["H", 0.6667, 0.6667, 0.3625], ["H", 0.8333, 0.0, 0.3625], ["H", 0.6667, 0.1667, 0.3625], ["H", 0.8333, 0.5, 0.3625], ["H", 0.0, 0.8333, 0.3625], ["H", 0.0, 0.3333, 0.3625], ["Si", 0.995, 0.4983, 0.999], ["Si", 0.1666, 0.8365, 0.9996], ["Si", 0.9973, 0.0009, 0.0021], ["Si", 0.1637, 0.3377, 0.0011], ["Si", 0.3356, 0.669, 0.9988], ["Si", 0.3307, 0.1658, 0.0001], ["Si", 0.4993, 0.5025, 0.9974], ["Si", 0.6725, 0.8408, 0.999], ["Si", 0.4966, 0.998, 0.9985], ["Si", 0.6642, 0.3334, 0.9981], ["Si", 0.8286, 0.6654, 0.9989], ["Si", 0.8355, 0.1657, 0.0015], ["C", 0.1655, 0.6669, 0.0126], ["C", 0.3332, 0.0012, 0.0148], ["C", 0.1665, 0.1696, 0.0143], ["C", 0.3343, 0.502, 0.0138], ["C", 0.5006, 0.8351, 0.0135], ["C", 0.4986, 0.3349, 0.013], ["C", 0.6638, 0.6678, 0.0134], ["C", 0.8343, 0.002, 0.0168], ["C", 0.6649, 0.1664, 0.0127], ["C", 0.8299, 0.4992, 0.0136], ["C", 0.9978, 0.8322, 0.0142], ["C", 0.9981, 0.3358, 0.0158], ["Si", 0.1665, 0.6666, 0.0576], ["Si", 0.3336, 0.0002, 0.0584], ["Si", 0.1668, 0.1673, 0.0585], ["Si", 0.3342, 0.5008, 0.058], ["Si", 0.5002, 0.8337, 0.0578], ["Si", 0.5001, 0.334, 0.0577], ["Si", 0.6658, 0.6667, 0.0576], ["Si", 0.8332, 0.0, 0.0593], ["Si", 0.666, 0.1666, 0.0577], ["Si", 0.8325, 0.4995, 0.0579], ["Si", 0.9992, 0.8326, 0.0582], ["Si", 0.9997, 0.3339, 0.0589], ["C", 0.1667, 0.5, 0.0729], ["C", 0.3333, 0.8333, 0.0729], ["C", 0.1667, 1.0, 0.0729], ["C", 0.3333, 0.3333, 0.0729], ["C", 0.5, 0.6667, 0.0729], ["C", 0.5, 0.1667, 0.0729], ["C", 0.6667, 0.5, 0.0729], ["C", 0.8333, 0.8333, 0.0729], ["C", 0.6667, 1.0, 0.0729], ["C", 0.8333, 0.3333, 0.0729], ["C", 0.0, 0.6667, 0.0729], ["C", 0.0, 0.1667, 0.0729], ["Si", 0.1667, 0.5, 0.1168], ["Si", 0.3333, 0.8333, 0.1168], ["Si", 0.1667, 1.0, 0.1168], ["Si", 0.3333, 0.3333, 0.1168], ["Si", 0.5, 0.6667, 0.1168], ["Si", 0.5, 0.1667, 0.1168], ["Si", 0.6667, 0.5, 0.1168], ["Si", 0.8333, 0.8333, 0.1168], ["Si", 0.6667, 1.0, 0.1168], ["Si", 0.8333, 0.3333, 0.1168], ["Si", 0.0, 0.6667, 0.1168], ["Si", 0.0, 0.1667, 0.1168], ["C", 0.1667, 0.6667, 0.1314], ["C", 0.3333, 0.0, 0.1314], ["C", 0.1667, 0.1667, 0.1314], ["C", 0.3333, 0.5, 0.1314], ["C", 0.5, 0.8333, 0.1314], ["C", 0.5, 0.3333, 0.1314], ["C", 0.6667, 0.6667, 0.1314], ["C", 0.8333, 0.0, 0.1314], ["C", 0.6667, 0.1667, 0.1314], ["C", 0.8333, 0.5, 0.1314], ["C", 0.0, 0.8333, 0.1314], ["C", 0.0, 0.3333, 0.1314], ["Si", 0.1667, 0.6667, 0.1752], ["Si", 0.3333, 0.0, 0.1752], ["Si", 0.1667, 0.1667, 0.1752], ["Si", 0.3333, 0.5, 0.1752], ["Si", 0.5, 0.8333, 0.1752], ["Si", 0.5, 0.3333, 0.1752], ["Si", 0.6667, 0.6667, 0.1752], ["Si", 0.8333, 0.0, 0.1752], ["Si", 0.6667, 0.1667, 0.1752], ["Si", 0.8333, 0.5, 0.1752], ["Si", 0.0, 0.8333, 0.1752], ["Si", 0.0, 0.3333, 0.1752], ["C", 1.0, 0.5, 0.1896], ["C", 0.1667, 0.8333, 0.1896], ["C", 0.0, 0.0, 0.1896], ["C", 0.1667, 0.3333, 0.1896], ["C", 0.3333, 0.6667, 0.1896], ["C", 0.3333, 0.1667, 0.1896], ["C", 0.5, 0.5, 0.1896], ["C", 0.6667, 0.8333, 0.1896], ["C", 0.5, 1.0, 0.1896], ["C", 0.6667, 0.3333, 0.1896], ["C", 0.8333, 0.6667, 0.1896], ["C", 0.8333, 0.1667, 0.1896], ["Si", 1.0, 0.5, 0.2335], ["Si", 0.1667, 0.8333, 0.2335], ["Si", 0.0, 0.0, 0.2335], ["Si", 0.1667, 0.3333, 0.2335], ["Si", 0.3333, 0.6667, 0.2335], ["Si", 0.3333, 0.1667, 0.2335], ["Si", 0.5, 0.5, 0.2335], ["Si", 0.6667, 0.8333, 0.2335], ["Si", 0.5, 1.0, 0.2335], ["Si", 0.6667, 0.3333, 0.2335], ["Si", 0.8333, 0.6667, 0.2335], ["Si", 0.8333, 0.1667, 0.2335], ["C", 0.1667, 0.6667, 0.2482], ["C", 0.3333, 0.0, 0.2482], ["C", 0.1667, 0.1667, 0.2482], ["C", 0.3333, 0.5, 0.2482], ["C", 0.5, 0.8333, 0.2482], ["C", 0.5, 0.3333, 0.2482], ["C", 0.6667, 0.6667, 0.2482], ["C", 0.8333, 0.0, 0.2482], ["C", 0.6667, 0.1667, 0.2482], ["C", 0.8333, 0.5, 0.2482], ["C", 0.0, 0.8333, 0.2482], ["C", 0.0, 0.3333, 0.2482], ["H", 0.1667, 0.6667, 0.273], ["H", 0.3333, 0.0, 0.273], ["H", 0.1667, 0.1667, 0.273], ["H", 0.3333, 0.5, 0.273], ["H", 0.5, 0.8333, 0.273], ["H", 0.5, 0.3333, 0.273], ["H", 0.6667, 0.6667, 0.273], ["H", 0.8333, 0.0, 0.273], ["H", 0.6667, 0.1667, 0.273], ["H", 0.8333, 0.5, 0.273], ["H", 0.0, 0.8333, 0.273], ["H", 0.0, 0.3333, 0.273], ["O", 0.8414, 0.1582, 0.6742], ["O", 0.4742, 0.9841, 0.6751], ["O", 0.1895, 0.2844, 0.9086], ["Be", 0.6036, 0.8033, 0.8143], ["O", 0.9606, 0.337, 0.9154], ["O", 0.8128, 0.6484, 0.9614], ["O", 0.1382, 0.6597, 0.7245], ["O", 0.93, 0.3157, 0.8501], ["Be", 0.8109, 0.5419, 0.7974], ["O", 0.6454, 0.4956, 0.7817], ["Hf", 0.6875, 0.5297, 0.9263], ["O", 0.8591, 0.5257, 0.9057], ["Be", 0.8451, 0.0105, 0.9491], ["O", 0.1387, 0.2319, 0.8522], ["Be", 0.3732, 0.234, 0.7087], ["O", 0.9786, 0.4688, 0.9612], ["Be", 0.0259, 0.4576, 0.8324], ["O", 0.8838, 0.6483, 0.8252], ["O", 0.3223, 0.1513, 0.9613], ["Hf", 0.3677, 0.9886, 0.8591], ["O", 0.6455, 0.8362, 0.6738], ["O", 0.0862, 0.61, 0.847], ["O", 0.4934, 0.0322, 0.9005], ["O", 0.6134, 0.948, 0.8007], ["O", 0.0093, 0.5007, 0.6721], ["O", 0.3459, 0.6692, 0.9606], ["Hf", 0.5283, 0.2994, 0.8128], ["O", 0.4904, 0.9346, 0.7344], ["O", 0.5838, 0.7386, 0.8467], ["O", 0.2977, 0.5486, 0.8461], ["O", 0.7562, 0.3598, 0.8031], ["O", 0.1546, 0.8433, 0.6738], ["Hf", 0.9769, 0.2079, 0.8857], ["Be", 0.9872, 0.3193, 0.9512], ["Be", 0.8182, 0.6611, 0.7116], ["O", 0.4264, 0.1559, 0.7798], ["O", 0.3239, 0.7992, 0.8762], ["O", 0.7454, 0.6797, 0.8937], ["Be", 0.2322, 0.6325, 0.8675], ["O", 0.3408, 0.2024, 0.6735], ["Hf", 0.6599, 0.0883, 0.7027], ["O", 0.0764, 0.4283, 0.7993], ["O", 0.5292, 0.3549, 0.7232], ["O", 0.6484, 0.3284, 0.9592], ["Hf", 0.2416, 0.3955, 0.8123], ["Hf", 0.8033, 0.9685, 0.7708], ["O", 0.6545, 0.7548, 0.7848], ["Be", 0.3273, 0.4119, 0.7442], ["Hf", 0.2912, 0.8747, 0.7128], ["Hf", 0.4514, 0.9791, 0.7804], ["O", 0.8485, 0.6966, 0.6742], ["O", 0.0128, 0.3375, 0.7295], ["Be", 0.6713, 0.3559, 0.71], ["Be", 0.4561, 0.5777, 0.857], ["O", 0.554, 0.7947, 0.9105], ["O", 0.8202, 0.1735, 0.7784], ["Be", 0.0044, 0.8369, 0.6879], ["Hf", 0.7248, 0.8599, 0.8824], ["Be", 0.5668, 0.588, 0.7809], ["Hf", 0.1967, 0.0673, 0.7602], ["O", 0.4826, 0.9949, 0.9599], ["Hf", 0.5285, 0.6574, 0.6999], ["Hf", 0.1063, 0.7536, 0.8074], ["Hf", 0.3107, 0.4866, 0.9299], ["Hf", 0.4838, 0.1642, 0.9319], ["O", 0.9791, 0.7849, 0.7228], ["O", 0.9176, 0.8958, 0.8611], ["O", 0.9621, 0.5949, 0.7739], ["O", 0.197, 0.1974, 0.7953], ["O", 0.7052, 0.8755, 0.9628], ["O", 0.2904, 0.0921, 0.902], ["O", 0.1506, 0.3537, 0.9632], ["O", 0.8973, 0.0369, 0.8119], ["O", 0.5076, 0.5127, 0.6714], ["Be", 0.9412, 0.4682, 0.9246], ["O", 0.393, 0.4803, 0.7776], ["O", 0.2345, 0.5932, 0.907], ["O", 0.9974, 0.0355, 0.747], ["O", 0.4516, 0.4242, 0.8368], ["O", 0.1729, 0.8543, 0.9618], ["O", 0.2451, 0.8729, 0.7628], ["O", 0.3322, 0.8696, 0.8168], ["O", 0.3323, 0.6669, 0.6742], ["O", 0.0038, 0.995, 0.6761], ["O", 0.4939, 0.5004, 0.9582], ["O", 0.0645, 0.9119, 0.7927], ["Hf", 0.0725, 0.0304, 0.8305], ["O", 0.3421, 0.1581, 0.8423], ["Hf", 0.3442, 0.2924, 0.8786], ["Hf", 0.1272, 0.9767, 0.9341], ["O", 0.668, 0.2993, 0.6756], ["O", 0.8622, 0.1659, 0.9639], ["O", 0.2397, 0.2537, 0.7305], ["O", 0.5622, 0.134, 0.8325], ["O", 0.7054, 0.2457, 0.7321], ["Hf", 0.1539, 0.5056, 0.7012], ["Be", 0.6462, 0.4893, 0.742], ["Be", 0.9915, 0.6572, 0.7376], ["O", 0.343, 0.5392, 0.7238], ["O", 0.8861, 0.0242, 0.9129], ["O", 0.7677, 0.0556, 0.8643], ["O", 0.7848, 0.026, 0.7252], ["O", 0.9928, 0.0038, 0.9638], ["O", 0.3055, 0.0609, 0.7215], ["Hf", 0.8821, 0.3676, 0.7611], ["O", 0.142, 0.325, 0.6748], ["O", 0.805, 0.5096, 0.7264], ["Hf", 0.9368, 0.7085, 0.8717], ["O", 0.5378, 0.3345, 0.9036], ["Hf", 0.766, 0.1575, 0.8249], ["Hf", 0.0051, 0.15, 0.7082], ["Hf", 0.396, 0.8162, 0.921], ["O", 0.0577, 0.8166, 0.9071], ["O", 0.4378, 0.5066, 0.8924], ["O", 0.6707, 0.6466, 0.7276], ["O", 0.1374, 0.8813, 0.8477]]}, "structure_after_r2scan": {"lattice_angstrom": [[9.228, 5.328, 0.0], [-9.228, 5.328, 0.0], [0.0, 0.0, 43.125]], "sites_fractional": [["Si", 0.0003, 0.4994, 0.6352], ["Si", 0.1657, 0.8347, 0.6343], ["Si", 0.0012, 0.9982, 0.6366], ["Si", 0.1629, 0.329, 0.6359], ["Si", 0.3332, 0.6665, 0.6352], ["Si", 0.335, 0.1726, 0.6372], ["Si", 0.5019, 0.4992, 0.6342], ["Si", 0.6643, 0.8342, 0.6357], ["Si", 0.4929, 0.9954, 0.635], ["Si", 0.6653, 0.3261, 0.6381], ["Si", 0.834, 0.667, 0.6369], ["Si", 0.8365, 0.1656, 0.6352], ["C", 0.1673, 0.6679, 0.6209], ["C", 0.3319, 0.0024, 0.6212], ["C", 0.1651, 0.1651, 0.6216], ["C", 0.3313, 0.4974, 0.6216], ["C", 0.498, 0.8323, 0.6206], ["C", 0.5034, 0.3332, 0.6213], ["C", 0.6685, 0.6689, 0.6213], ["C", 0.8345, 0.9982, 0.6217], ["C", 0.6655, 0.1615, 0.622], ["C", 0.8309, 0.4976, 0.6228], ["C", 0.9987, 0.8325, 0.621], ["C", 0.9993, 0.3324, 0.6205], ["Si", 0.167, 0.667, 0.5771], ["Si", 0.3332, 0.0008, 0.5773], ["Si", 0.1662, 0.1662, 0.5776], ["Si", 0.3324, 0.4991, 0.5774], ["Si", 0.4995, 0.833, 0.5769], ["Si", 0.501, 0.3331, 0.5775], ["Si", 0.6676, 0.6674, 0.5773], ["Si", 0.8338, 0.9994, 0.5774], ["Si", 0.6664, 0.1657, 0.5775], ["Si", 0.8321, 0.4993, 0.578], ["Si", 0.9995, 0.8333, 0.5772], ["Si", 0.9998, 0.3329, 0.577], ["C", 0.1667, 0.5, 0.5626], ["C", 0.3333, 0.8333, 0.5626], ["C", 0.1667, 1.0, 0.5626], ["C", 0.3333, 0.3333, 0.5626], ["C", 0.5, 0.6667, 0.5626], ["C", 0.5, 0.1667, 0.5626], ["C", 0.6667, 0.5, 0.5626], ["C", 0.8333, 0.8333, 0.5626], ["C", 0.6667, 1.0, 0.5626], ["C", 0.8333, 0.3333, 0.5626], ["C", 0.0, 0.6667, 0.5626], ["C", 0.0, 0.1667, 0.5626], ["Si", 0.1667, 0.5, 0.5187], ["Si", 0.3333, 0.8333, 0.5187], ["Si", 0.1667, 1.0, 0.5187], ["Si", 0.3333, 0.3333, 0.5187], ["Si", 0.5, 0.6667, 0.5187], ["Si", 0.5, 0.1667, 0.5187], ["Si", 0.6667, 0.5, 0.5187], ["Si", 0.8333, 0.8333, 0.5187], ["Si", 0.6667, 1.0, 0.5187], ["Si", 0.8333, 0.3333, 0.5187], ["Si", 0.0, 0.6667, 0.5187], ["Si", 0.0, 0.1667, 0.5187], ["C", 0.1667, 0.6667, 0.5041], ["C", 0.3333, 0.0, 0.5041], ["C", 0.1667, 0.1667, 0.5041], ["C", 0.3333, 0.5, 0.5041], ["C", 0.5, 0.8333, 0.5041], ["C", 0.5, 0.3333, 0.5041], ["C", 0.6667, 0.6667, 0.5041], ["C", 0.8333, 0.0, 0.5041], ["C", 0.6667, 0.1667, 0.5041], ["C", 0.8333, 0.5, 0.5041], ["C", 0.0, 0.8333, 0.5041], ["C", 0.0, 0.3333, 0.5041], ["Si", 0.1667, 0.6667, 0.4603], ["Si", 0.3333, 0.0, 0.4603], ["Si", 0.1667, 0.1667, 0.4603], ["Si", 0.3333, 0.5, 0.4603], ["Si", 0.5, 0.8333, 0.4603], ["Si", 0.5, 0.3333, 0.4603], ["Si", 0.6667, 0.6667, 0.4603], ["Si", 0.8333, 0.0, 0.4603], ["Si", 0.6667, 0.1667, 0.4603], ["Si", 0.8333, 0.5, 0.4603], ["Si", 0.0, 0.8333, 0.4603], ["Si", 0.0, 0.3333, 0.4603], ["C", 1.0, 0.5, 0.4458], ["C", 0.1667, 0.8333, 0.4458], ["C", 0.0, 0.0, 0.4458], ["C", 0.1667, 0.3333, 0.4458], ["C", 0.3333, 0.6667, 0.4458], ["C", 0.3333, 0.1667, 0.4458], ["C", 0.5, 0.5, 0.4458], ["C", 0.6667, 0.8333, 0.4458], ["C", 0.5, 1.0, 0.4458], ["C", 0.6667, 0.3333, 0.4458], ["C", 0.8333, 0.6667, 0.4458], ["C", 0.8333, 0.1667, 0.4458], ["Si", 1.0, 0.5, 0.4019], ["Si", 0.1667, 0.8333, 0.4019], ["Si", 0.0, 0.0, 0.4019], ["Si", 0.1667, 0.3333, 0.4019], ["Si", 0.3333, 0.6667, 0.4019], ["Si", 0.3333, 0.1667, 0.4019], ["Si", 0.5, 0.5, 0.4019], ["Si", 0.6667, 0.8333, 0.4019], ["Si", 0.5, 1.0, 0.4019], ["Si", 0.6667, 0.3333, 0.4019], ["Si", 0.8333, 0.6667, 0.4019], ["Si", 0.8333, 0.1667, 0.4019], ["C", 0.1667, 0.6667, 0.3873], ["C", 0.3333, 0.0, 0.3873], ["C", 0.1667, 0.1667, 0.3873], ["C", 0.3333, 0.5, 0.3873], ["C", 0.5, 0.8333, 0.3873], ["C", 0.5, 0.3333, 0.3873], ["C", 0.6667, 0.6667, 0.3873], ["C", 0.8333, 0.0, 0.3873], ["C", 0.6667, 0.1667, 0.3873], ["C", 0.8333, 0.5, 0.3873], ["C", 0.0, 0.8333, 0.3873], ["C", 0.0, 0.3333, 0.3873], ["H", 0.1667, 0.6667, 0.3625], ["H", 0.3333, 0.0, 0.3625], ["H", 0.1667, 0.1667, 0.3625], ["H", 0.3333, 0.5, 0.3625], ["H", 0.5, 0.8333, 0.3625], ["H", 0.5, 0.3333, 0.3625], ["H", 0.6667, 0.6667, 0.3625], ["H", 0.8333, 0.0, 0.3625], ["H", 0.6667, 0.1667, 0.3625], ["H", 0.8333, 0.5, 0.3625], ["H", 0.0, 0.8333, 0.3625], ["H", 0.0, 0.3333, 0.3625], ["Si", 0.9961, 0.4974, 0.9991], ["Si", 0.1671, 0.8363, 0.9996], ["Si", 0.9984, 0.9999, 0.0024], ["Si", 0.1651, 0.3367, 0.0011], ["Si", 0.3371, 0.6685, 0.9988], ["Si", 0.3324, 0.1654, 0.0002], ["Si", 0.5006, 0.5017, 0.9979], ["Si", 0.6737, 0.8403, 0.999], ["Si", 0.4977, 0.997, 0.9989], ["Si", 0.6658, 0.3329, 0.9984], ["Si", 0.8292, 0.6645, 0.9989], ["Si", 0.8366, 0.1649, 0.0013], ["C", 0.1666, 0.6666, 0.0123], ["C", 0.3341, 0.0006, 0.0148], ["C", 0.1677, 0.1689, 0.0143], ["C", 0.3351, 0.5013, 0.0138], ["C", 0.5017, 0.8343, 0.0136], ["C", 0.4999, 0.3342, 0.0132], ["C", 0.6651, 0.6676, 0.0135], ["C", 0.8353, 0.0014, 0.0168], ["C", 0.6664, 0.1658, 0.0127], ["C", 0.8315, 0.4989, 0.0137], ["C", 0.9981, 0.8312, 0.0142], ["C", 0.9992, 0.3349, 0.0157], ["Si", 0.1666, 0.6665, 0.0575], ["Si", 0.3336, 1.0, 0.0583], ["Si", 0.1671, 0.1673, 0.0584], ["Si", 0.3342, 0.5006, 0.058], ["Si", 0.5004, 0.8335, 0.0578], ["Si", 0.5001, 0.3338, 0.0577], ["Si", 0.666, 0.6667, 0.0576], ["Si", 0.8334, 1.0, 0.0593], ["Si", 0.6664, 0.1664, 0.0577], ["Si", 0.8327, 0.4995, 0.0578], ["Si", 0.9991, 0.8322, 0.0582], ["Si", 0.9997, 0.3336, 0.0588], ["C", 0.1667, 0.5, 0.0729], ["C", 0.3333, 0.8333, 0.0729], ["C", 0.1667, 1.0, 0.0729], ["C", 0.3333, 0.3333, 0.0729], ["C", 0.5, 0.6667, 0.0729], ["C", 0.5, 0.1667, 0.0729], ["C", 0.6667, 0.5, 0.0729], ["C", 0.8333, 0.8333, 0.0729], ["C", 0.6667, 1.0, 0.0729], ["C", 0.8333, 0.3333, 0.0729], ["C", 0.0, 0.6667, 0.0729], ["C", 0.0, 0.1667, 0.0729], ["Si", 0.1667, 0.5, 0.1168], ["Si", 0.3333, 0.8333, 0.1168], ["Si", 0.1667, 1.0, 0.1168], ["Si", 0.3333, 0.3333, 0.1168], ["Si", 0.5, 0.6667, 0.1168], ["Si", 0.5, 0.1667, 0.1168], ["Si", 0.6667, 0.5, 0.1168], ["Si", 0.8333, 0.8333, 0.1168], ["Si", 0.6667, 1.0, 0.1168], ["Si", 0.8333, 0.3333, 0.1168], ["Si", 0.0, 0.6667, 0.1168], ["Si", 0.0, 0.1667, 0.1168], ["C", 0.1667, 0.6667, 0.1314], ["C", 0.3333, 0.0, 0.1314], ["C", 0.1667, 0.1667, 0.1314], ["C", 0.3333, 0.5, 0.1314], ["C", 0.5, 0.8333, 0.1314], ["C", 0.5, 0.3333, 0.1314], ["C", 0.6667, 0.6667, 0.1314], ["C", 0.8333, 0.0, 0.1314], ["C", 0.6667, 0.1667, 0.1314], ["C", 0.8333, 0.5, 0.1314], ["C", 0.0, 0.8333, 0.1314], ["C", 0.0, 0.3333, 0.1314], ["Si", 0.1667, 0.6667, 0.1752], ["Si", 0.3333, 0.0, 0.1752], ["Si", 0.1667, 0.1667, 0.1752], ["Si", 0.3333, 0.5, 0.1752], ["Si", 0.5, 0.8333, 0.1752], ["Si", 0.5, 0.3333, 0.1752], ["Si", 0.6667, 0.6667, 0.1752], ["Si", 0.8333, 0.0, 0.1752], ["Si", 0.6667, 0.1667, 0.1752], ["Si", 0.8333, 0.5, 0.1752], ["Si", 0.0, 0.8333, 0.1752], ["Si", 0.0, 0.3333, 0.1752], ["C", 1.0, 0.5, 0.1896], ["C", 0.1667, 0.8333, 0.1896], ["C", 0.0, 0.0, 0.1896], ["C", 0.1667, 0.3333, 0.1896], ["C", 0.3333, 0.6667, 0.1896], ["C", 0.3333, 0.1667, 0.1896], ["C", 0.5, 0.5, 0.1896], ["C", 0.6667, 0.8333, 0.1896], ["C", 0.5, 1.0, 0.1896], ["C", 0.6667, 0.3333, 0.1896], ["C", 0.8333, 0.6667, 0.1896], ["C", 0.8333, 0.1667, 0.1896], ["Si", 1.0, 0.5, 0.2335], ["Si", 0.1667, 0.8333, 0.2335], ["Si", 0.0, 0.0, 0.2335], ["Si", 0.1667, 0.3333, 0.2335], ["Si", 0.3333, 0.6667, 0.2335], ["Si", 0.3333, 0.1667, 0.2335], ["Si", 0.5, 0.5, 0.2335], ["Si", 0.6667, 0.8333, 0.2335], ["Si", 0.5, 1.0, 0.2335], ["Si", 0.6667, 0.3333, 0.2335], ["Si", 0.8333, 0.6667, 0.2335], ["Si", 0.8333, 0.1667, 0.2335], ["C", 0.1667, 0.6667, 0.2482], ["C", 0.3333, 0.0, 0.2482], ["C", 0.1667, 0.1667, 0.2482], ["C", 0.3333, 0.5, 0.2482], ["C", 0.5, 0.8333, 0.2482], ["C", 0.5, 0.3333, 0.2482], ["C", 0.6667, 0.6667, 0.2482], ["C", 0.8333, 0.0, 0.2482], ["C", 0.6667, 0.1667, 0.2482], ["C", 0.8333, 0.5, 0.2482], ["C", 0.0, 0.8333, 0.2482], ["C", 0.0, 0.3333, 0.2482], ["H", 0.1667, 0.6667, 0.273], ["H", 0.3333, 0.0, 0.273], ["H", 0.1667, 0.1667, 0.273], ["H", 0.3333, 0.5, 0.273], ["H", 0.5, 0.8333, 0.273], ["H", 0.5, 0.3333, 0.273], ["H", 0.6667, 0.6667, 0.273], ["H", 0.8333, 0.0, 0.273], ["H", 0.6667, 0.1667, 0.273], ["H", 0.8333, 0.5, 0.273], ["H", 0.0, 0.8333, 0.273], ["H", 0.0, 0.3333, 0.273], ["O", 0.8445, 0.1566, 0.6738], ["O", 0.4756, 0.9807, 0.674], ["O", 0.1979, 0.2827, 0.9087], ["Be", 0.6103, 0.8051, 0.8141], ["O", 0.9669, 0.3365, 0.9153], ["O", 0.8121, 0.647, 0.9614], ["O", 0.1629, 0.6638, 0.7238], ["O", 0.9401, 0.3174, 0.85], ["Be", 0.8203, 0.5393, 0.7975], ["O", 0.6552, 0.4948, 0.7819], ["Hf", 0.6875, 0.529, 0.9263], ["O", 0.8622, 0.5245, 0.9064], ["Be", 0.8487, 0.009, 0.9493], ["O", 0.1474, 0.2306, 0.8523], ["Be", 0.3701, 0.2238, 0.7085], ["O", 0.98, 0.4659, 0.9613], ["Be", 0.044, 0.4582, 0.8329], ["O", 0.893, 0.6419, 0.8259], ["O", 0.3265, 0.1525, 0.9613], ["Hf", 0.3783, 0.9902, 0.86], ["O", 0.6485, 0.837, 0.674], ["O", 0.1013, 0.6092, 0.8479], ["O", 0.5029, 0.032, 0.901], ["O", 0.6171, 0.9494, 0.8005], ["O", 0.017, 0.5004, 0.6723], ["O", 0.35, 0.6684, 0.9605], ["Hf", 0.535, 0.294, 0.8129], ["O", 0.4923, 0.917, 0.7324], ["O", 0.5928, 0.7397, 0.8465], ["O", 0.3116, 0.5467, 0.847], ["O", 0.7645, 0.3585, 0.8017], ["O", 0.1575, 0.8416, 0.6728], ["Hf", 0.9839, 0.2082, 0.8853], ["Be", 0.9912, 0.3182, 0.9513], ["Be", 0.8329, 0.6442, 0.7136], ["O", 0.4345, 0.1435, 0.7803], ["O", 0.3381, 0.8005, 0.8758], ["O", 0.7512, 0.6797, 0.8935], ["Be", 0.2465, 0.6329, 0.868], ["O", 0.3394, 0.1933, 0.6735], ["Hf", 0.6628, 0.0748, 0.7015], ["O", 0.0988, 0.4327, 0.801], ["O", 0.5207, 0.3465, 0.7241], ["O", 0.6513, 0.3278, 0.9595], ["Hf", 0.2564, 0.3952, 0.8126], ["Hf", 0.8115, 0.9722, 0.7711], ["O", 0.6598, 0.7553, 0.7848], ["Be", 0.3412, 0.4055, 0.7433], ["Hf", 0.3022, 0.872, 0.7086], ["Hf", 0.4493, 0.9643, 0.778], ["O", 0.8549, 0.6901, 0.675], ["O", 0.013, 0.3355, 0.7286], ["Be", 0.6582, 0.3389, 0.7101], ["Be", 0.469, 0.5782, 0.8577], ["O", 0.5641, 0.7946, 0.9104], ["O", 0.8271, 0.1758, 0.7774], ["Be", 0.0077, 0.8285, 0.6882], ["Hf", 0.7341, 0.8614, 0.882], ["Be", 0.5779, 0.588, 0.7809], ["Hf", 0.1995, 0.0616, 0.7604], ["O", 0.4851, 0.9933, 0.9603], ["Hf", 0.5398, 0.6572, 0.7008], ["Hf", 0.1143, 0.7478, 0.8096], ["Hf", 0.3172, 0.4853, 0.9303], ["Hf", 0.4898, 0.1627, 0.9324], ["O", 0.9936, 0.7755, 0.7233], ["O", 0.9229, 0.8923, 0.8601], ["O", 0.976, 0.5956, 0.7735], ["O", 0.2098, 0.1953, 0.7949], ["O", 0.7072, 0.8754, 0.9629], ["O", 0.299, 0.0895, 0.9018], ["O", 0.1537, 0.3526, 0.9631], ["O", 0.9094, 0.0404, 0.8113], ["O", 0.5134, 0.5133, 0.6717], ["Be", 0.9423, 0.4644, 0.9251], ["O", 0.4053, 0.4762, 0.7769], ["O", 0.2463, 0.5942, 0.9067], ["O", 0.0017, 0.029, 0.7469], ["O", 0.4648, 0.4225, 0.8376], ["O", 0.1721, 0.8569, 0.9619], ["O", 0.2356, 0.8536, 0.7619], ["O", 0.3403, 0.8713, 0.8164], ["O", 0.336, 0.6674, 0.674], ["O", 0.0049, 0.9908, 0.6761], ["O", 0.4957, 0.4984, 0.9587], ["O", 0.0745, 0.9089, 0.7936], ["Hf", 0.0824, 0.0287, 0.8307], ["O", 0.3465, 0.1543, 0.8422], ["Hf", 0.3535, 0.2912, 0.879], ["Hf", 0.1315, 0.982, 0.9344], ["O", 0.6639, 0.2947, 0.6754], ["O", 0.8654, 0.1647, 0.9636], ["O", 0.2398, 0.2454, 0.73], ["O", 0.5775, 0.1454, 0.8355], ["O", 0.6923, 0.2247, 0.7314], ["Hf", 0.1624, 0.5021, 0.7009], ["Be", 0.6467, 0.4805, 0.7421], ["Be", 0.0632, 0.7054, 0.7444], ["O", 0.352, 0.5311, 0.723], ["O", 0.8947, 0.024, 0.9129], ["O", 0.7788, 0.0569, 0.8634], ["O", 0.792, 0.0223, 0.7249], ["O", 0.9943, 0.0028, 0.9641], ["O", 0.3131, 0.0533, 0.7222], ["Hf", 0.8734, 0.3662, 0.7574], ["O", 0.1454, 0.3211, 0.6746], ["O", 0.7922, 0.4835, 0.7271], ["Hf", 0.9417, 0.7068, 0.8728], ["O", 0.545, 0.3315, 0.9036], ["Hf", 0.7761, 0.1634, 0.8243], ["Hf", 0.0099, 0.1465, 0.708], ["Hf", 0.4072, 0.8172, 0.9211], ["O", 0.059, 0.8212, 0.9075], ["O", 0.4506, 0.5064, 0.8935], ["O", 0.6806, 0.6395, 0.7276], ["O", 0.1446, 0.878, 0.8489]]}, "definitions": "The barrier for holes is the channel's valence edge less the insulator's, and that for electrons is the insulator's conduction edge less the channel's. By our own rule, the glass's valence edge passes over one filled level for every 20 anions, which in oxides usually puts it 0.2 to 0.7 eV under the highest, and with nitrogen can put it further. Its conduction edge passes over up to as many empty levels that are spread over fewer than ten atoms.", "run_times": ["r²SCAN and HSE06 on the channel's crystal (8 atoms): 8 s on 16 vCPUs (Intel Xeon).", "melt, quench and vibrations of the glass with PET-MAD, 6 runs (112 atoms): 1,056 to 1,323 s each on 4 vCPUs (Intel Xeon).", "r²SCAN relaxation of the glass in the DFT code, 6 runs (112 atoms): 329 to 565 s each on 16 vCPUs (Intel Xeon).", "levels of the glass in the DFT code, once with HSE06 and twice with dielectric-dependent PBE0, 6 runs (112 atoms): 555 to 1,049 s each on 16 vCPUs (Intel Xeon).", "melt and quench of the insulator on the channel with PET-MAD, 10 runs (284 atoms): 1,128 to 2,516 s each on 16 vCPUs (AMD EPYC).", "r²SCAN relaxation of the stack in the DFT code, 10 runs (380 atoms): 295 to 687 s each on 16 vCPUs (Intel Xeon)."]}